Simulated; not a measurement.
{"title": "Co-reactant's ligand exchange, on α-cristobalite SiO₂(101) with 4.9 single silanols per nm²: first AlCl₃ monomer binds at O–H and loses Cl as HCl; and in this step N₂H₄ replaces the grafted group's Cl with NHNH₂, releasing HCl", "sort": "co-reactant's ligand exchange", "process": "Steps of this sort occur in a co-reactant's half-cycle of atomic layer deposition. These molecules and this surface are one of many combinations that were calculated for comparison, and need not be a working process.", "equation": "O–AlCl₂* + N₂H₄ → O–AlCl(NHNH₂)* + HCl", "notation": "A star marks what is bound to the surface. The atoms before a grafted atom count the surface's hydrogens that its ligands have taken, and it may be bonded to more.", "surface": "α-cristobalite SiO₂(101) with 4.9 single silanols per nm², carrying the product of O–H* + AlCl₃ → O–AlCl₂* + HCl. Its Al atom is bonded to one O and one OH of the face's own", "molecules": ["AlCl₃, aluminium trichloride", "N₂H₄, hydrazine", "HCl, hydrogen chloride"], "series": [{"series": "on several surfaces: first AlCl₃ monomer binds at X–H and loses Cl as HCl; and in this step N₂H₄ replaces the grafted group's Cl with NHNH₂, releasing HCl", "what_changes": "the surface", "here": "α-cristobalite SiO₂(101) with 4.9 single silanols per nm²"}, {"series": "on α-cristobalite SiO₂(101) with 4.9 single silanols per nm²: first MCl₃ binds at O–H and loses Cl as HCl; and in this step N₂H₄ replaces the grafted group's Cl with NHNH₂, releasing HCl", "what_changes": "the central atom M", "here": "Al"}, {"series": "on α-cristobalite SiO₂(101) with 4.9 single silanols per nm²: first AlL₃ binds at O–H and loses L as HL; and in this step N₂H₄ replaces the grafted group's L with NHNH₂, releasing HL", "what_changes": "the ligand L", "here": "Cl"}, {"series": "on α-cristobalite SiO₂(101) with 4.9 single silanols per nm²: first AlCl₃ monomer binds at O–H and loses Cl as HCl; and in this step HY replaces the grafted group's Cl with Y, releasing HCl", "what_changes": "the molecule HY", "here": "N₂H₄"}], "method": {"slab": "The slab was cut from the bulk crystal, with two sheets of tetrahedra. Its lowest layers are held at the bulk's places, and their cut bonds are capped with H. Its top was annealed with the learned potential PET-MAD-S 1.6, and r²SCAN+rVV10 then chose among several forms. The cell has r²SCAN+rVV10's own lattice constants. For this record DFT relaxed all but the 40 held atoms of the slab's 114 (AlSi₃₂H₁₅O₆₄Cl₂), in a periodic cell of 12.86 by 12.86 Å at 99° (1.63 nm²) that is 25 Å high. Any DFT that went into making the slab beforehand, as for its lattice constants, was done in our DFT code, another plane-wave PAW code.", "dft": "Plane-wave PAW DFT in VASP 6.6.1, with a cutoff of 500 eV, the Γ point alone, Gaussian smearing of 0.01 eV and a dipole correction. Each gas is one molecule in a box, at the same cutoff. The PAW datasets are VASP's Al, Cl_h, H_GW, N_GW_new, O_GW_new and Si, whose projectors are applied in real space on slabs. Structures were converged on r²SCAN+rVV10's own forces, to 0.03 eV/Å unless a doubt says otherwise, by our optimiser, in which a learned potential only chooses the next point. Each energy is then a single point from a fresh start, with its total moment held at a whole number. Where a closed shell on a slab had orbitals that polarise easily, or a narrow gap, a start with opposed moments was tried too, and a triplet if that won, if the gap was narrow or, in r²SCAN+rVV10, if one atom had filled and empty levels close together. A molecule with a small gap was tried at other total moments. Other methods began from r²SCAN+rVV10's moments, and on a slab kept an open shell's total. The lowest state is given, and that search can miss a lower one. The values in HSE06-D3(BJ), rev-vdW-DF2 and RPBE are such single points on r²SCAN+rVV10's structures, and not those methods' own minima or saddles. RPBE has no dispersion term, so can put a state that dispersion binds, as it does a large adsorbed molecule, far too high. Short launches in RPBE start each run, seed its spins, and print the charges of r²SCAN+rVV10's orbitals, which they then hold still. Their energies and forces, of which VASP can warn, aren't used.", "search": "Paths were searched with the potential PET-MAD (PET-MAD-S 1.6, learned from r²SCAN without spin), with D3(BJ) added. From 6 choices of reacting atoms it relaxed 293 poses with the bonds half made, tried to climb from 59 of them to saddles, and drove the bonds from 20 other starts, and found 15 paths, repeats included. The choices were of these sorts: at the grafted Al, with the molecule's hydrogen going straight to the Cl; at the grafted Al, with the molecule's proton passed on by an OH bonded to one Si; at the grafted Al, with the molecule's proton passed on by an OH bonded to one Al and one Si. A second learned potential made 163 further searches for saddles and relaxed 200 poses of the adsorbed gas. 5 of the lowest paths were then tried in DFT. The record gives one that runs downhill from the gas if there is one, and otherwise the lowest, preferring those without side reactions. Each saddle has a negative curvature in DFT, and was followed down on both sides. A lower path, or another reaction altogether, may exist. Any barrier between the gas and the path's start wasn't searched for in DFT.", "clusters": "A value “on a cluster” is the slab's in HSE06-D3(BJ), plus the named method's less HSE06-D3(BJ)'s on H9AlCl2N2O2Si, which is cut from each structure around the reacting atoms, with H on its 4 cut bonds. A gas is its own cluster. Those runs are PySCF's, all-electron and scalar-relativistic (X2C), with density fitting and no counterpoise correction. The functionals are in x2c-TZVPPall with added diffuse functions, and the VV10 and rVV10 terms are evaluated on densities that were converged without them. CCSD(T) is on restricted Hartree–Fock orbitals in x2c-TZVPPall, with a frozen core, and without the empty natural orbitals that MP2 and HSE06 hardly fill. MP2 adds those orbitals and the step to x2c-QZVPPall with diffuse functions, without extrapolating. Whatever the cluster leaves out, such as most of a molecule's binding by dispersion, stays the hybrid's. As a test of the cut, the change from r²SCAN+rVV10 to HSE06-D3(BJ) in the reaction energy differs by 0.03 eV between cluster and slab, or 5% of that value. In six other cases, ωB97M-V's values on a cluster lay a mean 0.07 eV (6%) from its values on the whole slab in our DFT code, mostly binding more, and 0.19 eV (25%) for one adsorption.", "zero_point_terms": "They are harmonic, from the vibrations of 12 atoms at and around the reacting bonds, with all the others held. Each is for r²SCAN+rVV10's own states, and needn't suit a method whose value is between others. DFT's are from central differences of 0.03 Å, which soften the turning of an X–H, so that a free H₂'s or HF's reads up to about 200i cm⁻¹. "}, "known_errors": ["This sort of step missed our check against measurements. Against 4 measured apparent activation energies, of silanes with silica's OH and of water with Al–CH₃, with zero-point terms added, r²SCAN+rVV10 was off by 0.27 eV on average (31% of their mean size), and too low in 2. On the same structures the error was 0.26 eV (30%) in HSE06-D3(BJ), 0.28 eV (33%) in rev-vdW-DF2, 0.48 eV (56%) in RPBE. Of 5 differences over 0.3 eV between those cases, r²SCAN+rVV10 had the right sign in 3, and was off by 0.45 eV (55%) on average. One reference was measured in supercritical CO₂, and one is our slope through two measured rates. No barrier of a metal precursor, or on a nitride, was checked. As a rough test of energies, one molecule's ligand exchanges in r²SCAN+rVV10 released this share of a whole cycle's measured heat, which includes the film's condensation: 72% for Al₂O₃. These checks, and any counts of repeated searches, are from calculations in our DFT code, another code. On our DFT code's structures for 81 cases, VASP's barriers and energies differed from that code's by a mean 0.016 eV in r²SCAN+rVV10 (1.4% of their mean size), by 0.009 eV or less in HSE06-D3(BJ) and RPBE (under 1%), and by 0.031 eV in rev-vdW-DF2 (3%). In the 38 quickest of 64 cases that were repeated whole, r²SCAN+rVV10's values differed by a median 0.013 eV (1%). But three of those searches ended with another path or site, and had values up to fourfold, or 1.5 eV, apart.", "In 97 random steps of this kind, searched with one potential, a second search with twice the tries found a path more than 0.1 eV lower, or one with no barrier, in 16, where barriers averaged 0.9 eV. Three slower ones hadn't ended, and neither search can find a mechanism that wasn't among its routes.", "In our DFT code, a finer k-mesh moved barriers and reaction energies by under 0.01 eV on average (under 1%), and by 0.17 eV at most.", "Energies are electronic ones, extrapolated to no smearing, with no zero-point, thermal or entropy terms and no spin–orbit coupling. They hold for this slab and coverage, and the slab's size wasn't varied for this case."], "reacting_bonds": {"site_and_mechanism": "at the grafted Al, with the molecule's hydrogen going straight to the Cl", "bonds_to_form": ["H117–Cl113", "Al112–N115"], "bonds_to_break": ["N115–H117"], "bonds_free_to_break_or_stay": ["Al112–Cl113"]}, "outcome": "One saddle was found on the path. After that the atoms had to be dragged into the product's bonding, and fell out of it when they were let go, so the path's end is no minimum. The path's end lies 0.35 eV above the saddle, so the whole step needs more than its barrier. The path's largest rise is from the adsorbed complex to the products apart.", "values": [{"quantity": "barrier, for a part of the step", "definition": "The energy of the saddle less that of the adsorbed complex. The path itself starts 0.10 eV above the latter, and no barrier between those two was calculated.", "eV": null}, {"quantity": "saddle's energy from the gas, for a part of the step", "definition": "The energy of the saddle less that of the reactants apart. It's negative where the saddle lies below the gas's level.", "eV": null}, {"quantity": "largest rise", "definition": "Each method's own largest rise from one state to a later one, between the reactants and the products, among the states that it calculated. In r²SCAN+rVV10 it's from the adsorbed complex to the products apart.", "eV": {"r²SCAN+rVV10": 1.88, "CCSD(T) on a cluster": 1.84, "HSE06-D3(BJ)": 1.95, "rev-vdW-DF2": 1.74, "RPBE": 1.68, "ωB97M-V on a cluster": 1.85}, "agreement": "The slab's 3 methods with dispersion span 0.21 eV, or 11% of r²SCAN+rVV10's value.", "zero_point_term_to_add_eV": {"r²SCAN+rVV10": -0.18}}, {"quantity": "adsorption energy", "definition": "The energy of the adsorbed complex less that of the reactants apart. It's negative where the gas binds. The value includes a change of the surface's own, in which O105–Al112 parted. Only places near the reacting sites were searched.", "eV": {"r²SCAN+rVV10": -1.25, "CCSD(T) on a cluster": -1.21, "HSE06-D3(BJ)": -1.26, "rev-vdW-DF2": -1.18, "RPBE": -0.87, "ωB97M-V on a cluster": -1.2}, "agreement": "The slab's 3 methods with dispersion agree on the sign, and span 0.08 eV, or 6% of r²SCAN+rVV10's value. RPBE, without dispersion, has the same sign as r²SCAN+rVV10.", "zero_point_term_to_add_eV": {"r²SCAN+rVV10": 0.09}}, {"quantity": "reaction energy", "definition": "The energy of the products apart less that of the reactants apart. It's negative where the step releases energy. The surface after was relaxed from this path's end, and may not be in its lowest form.", "eV": {"r²SCAN+rVV10": 0.63, "CCSD(T) on a cluster": 0.63, "HSE06-D3(BJ)": 0.69, "rev-vdW-DF2": 0.55, "RPBE": 0.81, "ωB97M-V on a cluster": 0.65}, "agreement": "The slab's 3 methods with dispersion agree on the sign, and span 0.14 eV, or 22% of r²SCAN+rVV10's value. RPBE, without dispersion, has the same sign as r²SCAN+rVV10.", "zero_point_term_to_add_eV": {"r²SCAN+rVV10": -0.09}}, {"quantity": "reaction energy to the lowest product found", "definition": "The same equation's energy, to the lowest product of a separate search over sites and conformers, which a learned potential proposed and DFT relaxed. No path to that product was calculated. This case's series take this value. Its route or site, before it relaxed: at the grafted Al, with the molecule's proton passed on by an OH bonded to one Si. In it O97 is bonded to H117 and Si73; Al112 is bonded to O98, N115, O105 and Cl114; N115 is bonded to H118, N116 and Al112; H117 is bonded to O97.", "eV": {"r²SCAN+rVV10": 0.55, "HSE06-D3(BJ)": 0.59, "rev-vdW-DF2": 0.47, "RPBE": 0.69}, "agreement": "The slab's 3 methods with dispersion agree on the sign, and span 0.12 eV, or 22% of r²SCAN+rVV10's value. RPBE, without dispersion, has the same sign as r²SCAN+rVV10."}], "notes": ["Where two minima follow each other on the path, the saddle between them wasn't located. They can differ in conformation or in bonding.", "No rate is given, since the barrier or the vibrations that were calculated don't support one.", "HSE06-D3(BJ)'s exact exchange is on VASP's coarser grid (PRECFOCK = Fast). "], "states": {"about": "All of these are r²SCAN+rVV10's, unless a key names another method. An atom's number is its place in the cell, and a bonded neighbour is any atom within about 1.3 times the sum of the covalent radii, which at a saddle can be a mere contact. Energies count from the surface before the step, with any arriving gas far away. An imaginary wavenumber is from DFT's curvature along a direction that the optimiser's model gave, so its size is roughly a lower limit. Stiff vibrations are the harmonic ones above 1300 cm⁻¹, of the atoms around the reacting bonds alone. A slab's gap and edges are those of the whole thin slab at its k-points, surface states and underside included, so they aren't the material's own. Where a molecule has no bound empty level, its LUMO is a state of its box. The dipole is the whole cell's, and is positive where its positive end is on top. Bader's charges are from VASP's smooth valence density, in basins that critic2 found, and in tests lay up to 0.23 e from those of our DFT code (about 6% of Si's, and 10% of H's). ", "in_order": [{"state": "the surface before the step", "is": "a minimum", "lengths_Å": {"Al112–Cl113": 2.12}, "stiff_vibrations_per_cm": [3452], "bonded_neighbours_Å": {"Al112": "O98 1.71, O105 1.91, Cl114 2.12, Cl113 2.12", "Cl113": "Al112 2.12"}, "bader_charges_e": {"Al112": 2.44, "Cl113": -0.8}, "gap_eV": {"r²SCAN+rVV10": 6.41, "HSE06-D3(BJ)": 7.32}, "band_edges_from_the_vacuum_eV": {"r²SCAN+rVV10": {"highest_filled": -8.35, "lowest_empty": -1.95}, "HSE06-D3(BJ)": {"highest_filled": -9.05, "lowest_empty": -1.73}}, "dipole_e_Å": -0.44}, {"state": "the arriving gas", "is": "a molecule of N₂H₄", "lengths_Å": {"N115–H117": 1.02}, "stiff_vibrations_per_cm": [1328, 1666, 1680, 3418, 3430, 3524, 3530], "bonded_neighbours_Å": {"N115": "H118 1.01, H117 1.02, N116 1.43", "H117": "N115 1.02"}, "bader_charges_e": {"N115": -0.81, "H117": 0.4}, "homo_lumo_gap_eV": {"r²SCAN+rVV10": 5.76, "HSE06-D3(BJ)": 6.31}}, {"state": "the adsorbed complex", "is": "a minimum off the path, the lowest that was found with the gas whole, which may lie at another site", "energy_eV": -1.25, "lengths_Å": {"N115–H117": 1.03, "N115–Al112": 1.95, "H117–Al112": 2.46}, "bonded_neighbours_Å": {"Al112": "O98 1.71, N115 1.95, Cl113 2.10, Cl114 2.15", "N115": "H118 1.02, H117 1.03, N116 1.44, Al112 1.95", "H117": "N115 1.03"}, "bader_charges_e": {"Al112": 2.43, "N115": -1.1, "H117": 0.55, "sum over the atoms from the gas": 0.03}, "gap_eV": {"r²SCAN+rVV10": 5.81, "HSE06-D3(BJ)": 6.86}, "dipole_e_Å": -0.21, "other_bonds_since_the_reactants": "O105–Al112 parted"}, {"state": "the path's start", "is": "a minimum", "energy_eV": -1.15, "lengths_Å": {"H117–Cl113": 3.46, "Al112–N115": 1.97, "N115–H117": 1.02, "Al112–Cl113": 2.11}, "other_bonds_since_the_reactants": "O105–Al112 parted"}, {"state": "the saddle", "is": "a saddle", "lengths_Å": {"H117–Cl113": 1.66, "Al112–N115": 1.9, "N115–H117": 1.18, "Al112–Cl113": 3.39}, "angles_deg": {"N115–H117–Cl113": 157, "Al112–Cl113–H117": 40, "H117–N115–Al112": 98, "Cl113–Al112–N115": 55}, "bonded_neighbours_Å": {"Al112": "O98 1.70, O105 1.90, N115 1.90, Cl114 2.10", "Cl113": "H117 1.66", "N115": "H118 1.02, H117 1.18, N116 1.46, Al112 1.90", "H117": "N115 1.18, Cl113 1.66"}, "bader_charges_e": {"Al112": 2.45, "Cl113": -0.72, "N115": -1.09, "H117": 0.48}, "gap_eV": {"r²SCAN+rVV10": 4.27, "HSE06-D3(BJ)": 5.1}, "dipole_e_Å": -0.59}, {"state": "intermediate 1", "is": "a minimum", "energy_eV": 0.11, "lengths_Å": {"H117–Cl113": 1.52, "Al112–N115": 1.87, "N115–H117": 1.31, "Al112–Cl113": 3.95}}, {"state": "the path's end", "is": "no minimum, but the point to which the atoms were dragged", "energy_eV": 0.47, "lengths_Å": {"H117–Cl113": 1.28, "Al112–N115": 1.82, "N115–H117": 2.7, "Al112–Cl113": 5.17}}, {"state": "the surface after the step", "is": "a minimum", "lengths_Å": {"Al112–N115": 1.81}, "stiff_vibrations_per_cm": [1474, 1636, 3214, 3402, 3473, 3530], "bonded_neighbours_Å": {"Al112": "O98 1.72, O105 1.92, N115 1.81, Cl114 2.12", "N115": "H118 1.01, N116 1.46, Al112 1.81"}, "bader_charges_e": {"Al112": 2.45, "N115": -1.13}, "gap_eV": {"r²SCAN+rVV10": 4.05, "HSE06-D3(BJ)": 5.0}, "band_edges_from_the_vacuum_eV": {"r²SCAN+rVV10": {"highest_filled": -5.57, "lowest_empty": -1.52}, "HSE06-D3(BJ)": {"highest_filled": -6.33, "lowest_empty": -1.33}}, "dipole_e_Å": -0.04}, {"state": "the leaving gas", "is": "a molecule of HCl", "lengths_Å": {"H117–Cl113": 1.28}, "stiff_vibrations_per_cm": [2974], "bonded_neighbours_Å": {"Cl113": "H117 1.28", "H117": "Cl113 1.28"}, "bader_charges_e": {"Cl113": -0.28, "H117": 0.28}, "homo_lumo_gap_eV": {"r²SCAN+rVV10": 7.8, "HSE06-D3(BJ)": 8.31}}]}, "structures": {"about": "Positions in Å of the reacting groups and the atoms that hold them, with the vacuum along +z. The slab is periodic in its plane, so two bonded atoms may be printed a cell apart. The minima and saddles are r²SCAN+rVV10's.", "the path's start": "O98 1.28 11.18 13.86; O105 5.02 11.54 14.22; Al112 1.60 11.15 15.53; Cl113 0.16 10.19 16.74; Cl114 2.39 12.96 16.31; N115 3.11 9.90 15.61; N116 2.77 8.50 15.33; H117 3.61 9.91 16.50; H118 3.82 10.19 14.92; H119 2.15 8.54 14.52; H120 2.17 8.21 16.10", "the saddle": "O98 1.69 11.18 13.80; O105 4.62 11.27 14.00; Al112 2.96 11.42 14.91; Cl113 0.53 10.37 17.03; Cl114 3.16 13.26 15.90; N115 3.11 9.92 16.07; N116 2.86 8.62 15.45; H117 2.15 10.12 16.72; H118 3.96 9.83 16.63; H119 1.92 8.72 15.03; H120 2.71 7.96 16.21", "the surface after the step": "O98 1.66 11.17 13.83; O105 4.63 11.28 14.00; Al112 2.96 11.28 14.96; Cl114 3.04 13.15 15.97; N115 3.07 9.79 15.98; N116 2.88 8.49 15.34; H118 3.83 9.69 16.64; H119 2.01 8.57 14.81; H120 2.66 7.82 16.07"}, "run_times": ["search for the lowest product with the learned potential PET-MAD and D3(BJ), 2 runs (116 to 120 atoms): 379 to 654 s each on 16 vCPUs (AMD EPYC, Intel Xeon).", "first guesses at the step's saddles with the learned potential PET-MAD and D3(BJ), 2 runs (116 to 120 atoms): 253 to 491 s each on 16 vCPUs (AMD EPYC, Intel Xeon).", "relaxations with a learned potential, and not DFT, 3 runs (114 to 120 atoms): 23 to 71 s each on one shared H100.", "checks of the proposed structures with the learned potential PET-MAD and D3(BJ), 3 runs (116 to 120 atoms): 34 to 456 s each on 8 vCPUs (AMD EPYC, Intel Xeon).", "search for the step's paths with the learned potential PET-MAD and D3(BJ) (120 atoms): 12,553 s on 16 vCPUs (AMD EPYC).", "searches for saddles and their ends with a learned potential, and not DFT, 3 runs (120 atoms): 47 to 543 s each on one shared H100.", "single points of a molecule or a capped cluster in HSE06-D3(BJ), ωB97M-V, r²SCAN+rVV10, in a triple-zeta basis, in PySCF, 6 runs (2 to 17 atoms): 6 to 109 s each on 8 vCPUs (AMD EPYC, Intel Xeon).", "CCSD(T) of a molecule or a capped cluster in a triple-zeta basis, with MP2 in a quadruple-zeta one, in PySCF, 3 runs (2 to 11 atoms): 6 to 94 s each on 8 vCPUs (AMD EPYC, Intel Xeon).", "CCSD(T) of a molecule or a capped cluster in a triple-zeta basis, with MP2 in a quadruple-zeta one, in PySCF, 3 runs (15 to 17 atoms): 187 to 406 s each on 16 vCPUs (Intel Xeon)."]}